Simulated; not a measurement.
{"formula": "CaIrZn3", "space_group": "P4/nmm", "property": "surface energy and work function", "of": {"face": "(1 0 0)", "termination": "half a plane of Zn, with CaIrZn at 1.53 Å beneath it as cut"}, "method": {"name": "r²SCAN on a slab", "program": "dft", "known_error": "In our r²SCAN tests, work functions were 0.2 eV too low on average and up to 0.7 (37 faces of 16 crystals), and five elements' mean surface energies within 21% of measurement; compounds' are untested."}, "notes": ["The surface stress is rough: in our test on one face of a metal, it went from 0.8 to 1.9 N/m with the mesh and the thickness.", "The cut leaves half of one plane on each side, and a face that ends in a whole plane can have very different values.", "The cut breaks 19.1 Ca–Zn (3.22 to 3.35 Å), 12.7 Zn–Zn (2.67 to 3.06 Å), 6.4 Ca–Ir (3.38 Å) and 6.4 Ir–Zn (2.44 Å) bonds per nm², for the two new faces together.", "The slab is bare and stoichiometric. A learned potential (PET-OMat) chose its cut and starting positions, from which r²SCAN relaxed it. A reconstruction may have been missed, and no other thickness was tried.", "The values leave out spin–orbit coupling."], "structure": {"origin_choice": 2, "cell": {"a": 6.128, "c": 5.12}, "sites": [["Ca", "2a", 0.75, 0.25, 0], ["Ir", "2c", 0.25, 0.25, 0.2792], ["Zn", "2c", 0.25, 0.25, 0.804], ["Zn", "4e", 0, 0, 0.5]], "relaxed_in": "r²SCAN", "starting_structure": "a calculated one from the Open Quantum Materials Database", "slab": {"atoms": 60, "thickness_A": 18.4, "surface_cell": {"a": 6.13, "b": 10.24, "gamma": 90.0}}}, "values": {"surface_energy_J_per_m2": 1.02, "work_function_eV": 3.95, "tensile_surface_stress_averaged_over_directions_N_per_m": 1.3, "outer_atoms_move_out_from_slab_middle_A": {"Zn": -0.25}}, "ground_state": {"method": "r²SCAN", "program": "dft", "energy_above_hull_meV_per_atom": 40, "magnetic_order": "none"}, "notes_on_the_results": {"notes": ["Another cut of this face gives 1.01 J/m², as the mean of its two sides."]}, "run_times": {"this_property": ["The learned potential PET-OMat, first guess at the structure, which DFT may not use (10 atoms): 9 s on 4 vCPUs (AMD EPYC).", "The learned potential PET-OMat, screening and relaxations of candidate slabs, 3 runs (at most 112 atoms): from 49 s (1 face) to 6.7 min (12 faces) on 16 vCPUs, summing to 8.7 min.", "r²SCAN relaxation in a fixed cell, 6 runs (cell with vacuum): from 34 s (30 atoms, 36 k-points, 5 steps) to 5.1 min (30 atoms, 40 k-points, 16 steps) on 16 vCPUs (Intel Xeon), summing to 11 min.", "r²SCAN single point, 10 runs: from 15 s (10 atoms, 1,053 k-points) to 2.5 min (30 atoms, 77 k-points, cell with vacuum) on 16 vCPUs (Intel Xeon), summing to 10 min.", "Together these used 8.1 vCPU-hours.", "These runs were for 6 cuts of its faces together."]}}